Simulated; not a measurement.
{"formula": "Sr2Ir4Sn3Bi", "space_group": "P-4m2", "property": "Bader charges", "method": {"name": "r²SCAN, with Bader's analysis of the density", "program": "our DFT code", "known_error": "In our tests on over 100 crystals, our DFT code's and VASP's mean charges of an element differed by 0.01 e in the median, and by about 0.3 e at most, in perchlorates, where our DFT code's match a calculation with all the electrons."}, "notes": ["Sites are numbered by element in the order of the structure's list, and are given only where an element's atoms differ by 0.05 e or more.", "A Bader charge is not an oxidation state: in a salt it's usually smaller, and in an alloy it also counts how the atoms share the space.", "Our own script averages the atoms' charges, and gives any maximum of the density on a bond between two like atoms of a non-metal or metalloid to those atoms.", "Electrons between the atoms, as in an electride, count as an atom's unless the density has a maximum there.", "The values leave out spin–orbit coupling."], "structure": {"cell": {"a": 4.581, "c": 10.829}, "sites": [["Sr", "2g", 0, 0.5, 0.2408], ["Ir", "1a", 0, 0, 0], ["Ir", "1b", 0.5, 0.5, 0], ["Ir", "2g", 0, 0.5, 0.6315], ["Sn", "1c", 0.5, 0.5, 0.5], ["Sn", "2g", 0, 0.5, 0.8741], ["Bi", "1d", 0, 0, 0.5]], "relaxed_in": "r²SCAN", "starting_structure": "a calculated one from the Alexandria database"}, "values": {"mean_charges_e": {"Sr": 1.44, "Ir": -1.2, "Sn": 0.52, "Bi": 0.35}, "charges_of_unlike_sites_e": {"Ir1": -1.03, "Ir2": -1.03, "Ir3": -1.37}, "mean_basin_volumes_Å3": {"Sr": 18.7, "Ir": 26.5, "Sn": 20.3, "Bi": 23.2}}, "ground_state": {"method": "r²SCAN", "program": "our DFT code", "energy_above_hull_meV_per_atom": 95, "magnetic_order": "none"}, "run_times": {"this_property": ["Our DFT code, r²SCAN single point with Bader charges (10 atoms, 384 k-points): 39 s on 4 vCPUs (Intel Xeon)."]}}